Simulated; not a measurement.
{"formula": "Na2B4O7", "space_group": "P-1", "property": "relaxed structure and ground state", "method": {"name": "PBE+D3", "program": "dft", "in_general": "The crystal is relaxed with density functional theory in a plane-wave PAW code, using PBE+D3, with spin. That is PBE, a GGA functional, with the D3(BJ) correction for dispersion forces. DFT starts from a learned potential's guess (PET-MAD or PET-OMat) where that lies near the starting structure, and from the starting structure too where the guess goes far. A few collinear magnetic orders are tried wherever a moment survives, and the relaxation keeps the starting symmetry unless such an order lowers it. All this is at 0 K, for perfectly ordered crystals, without zero-point energy, spin–orbit coupling or a Hubbard U."}, "structure": {"cell": {"a": 6.552, "b": 8.619, "c": 10.498, "alpha": 93.2, "beta": 94.79, "gamma": 90.65}, "sites": [["Na", "2i", 0.0273, 0.0382, 0.2691], ["Na", "2i", 0.0613, 0.5773, 0.6447], ["Na", "2i", 0.3249, 0.1613, 0.4816], ["Na", "2i", 0.3889, 0.3704, 0.8855], ["B", "2i", 0.109, 0.3209, 0.0767], ["B", "2i", 0.1547, 0.7409, 0.0929], ["B", "2i", 0.1722, 0.7779, 0.4761], ["B", "2i", 0.2503, 0.7408, 0.8699], ["B", "2i", 0.3452, 0.5543, 0.369], ["B", "2i", 0.3831, 0.8139, 0.3013], ["B", "2i", 0.4293, 0.3221, 0.2288], ["B", "2i", 0.4491, 0.9491, 0.7819], ["O", "2i", 0.0252, 0.8199, 0.5478], ["O", "2i", 0.0272, 0.7076, 0.8362], ["O", "2i", 0.0502, 0.3017, 0.9451], ["O", "2i", 0.1898, 0.8026, 0.2152], ["O", "2i", 0.1954, 0.6118, 0.4461], ["O", "2i", 0.2836, 0.9053, 0.8436], ["O", "2i", 0.3022, 0.722, 0.0094], ["O", "2i", 0.306, 0.3663, 0.11], ["O", "2i", 0.3166, 0.8758, 0.4266], ["O", "2i", 0.3517, 0.3978, 0.3465], ["O", "2i", 0.3599, 0.636, 0.7877], ["O", "2i", 0.3986, 0.1527, 0.2475], ["O", "2i", 0.4511, 0.0989, 0.7437], ["O", "2i", 0.469, 0.6561, 0.315]], "relaxed_in": "PBE+D3", "starting_structure": "a measured one from the Crystallography Open Database", "before_relaxation": {"space_group": "P-1", "cell": {"a": 6.549, "b": 8.626, "c": 10.491, "alpha": 93.25, "beta": 94.87, "gamma": 90.84}, "sites": [["Na", "2i", 0.0229, 0.0362, 0.2725], ["Na", "2i", 0.0608, 0.5781, 0.6437], ["Na", "2i", 0.3247, 0.1606, 0.4823], ["Na", "2i", 0.3898, 0.367, 0.8875], ["B", "2i", 0.1079, 0.3192, 0.0778], ["B", "2i", 0.1555, 0.7444, 0.0909], ["B", "2i", 0.1715, 0.7778, 0.4741], ["B", "2i", 0.2507, 0.7399, 0.8685], ["B", "2i", 0.3445, 0.556, 0.3666], ["B", "2i", 0.3817, 0.8155, 0.2994], ["B", "2i", 0.4291, 0.3227, 0.2288], ["B", "2i", 0.4489, 0.9466, 0.7797], ["O", "2i", 0.0253, 0.8189, 0.5449], ["O", "2i", 0.0281, 0.7053, 0.8351], ["O", "2i", 0.049, 0.2966, 0.9473], ["O", "2i", 0.1913, 0.8067, 0.2124], ["O", "2i", 0.1965, 0.6127, 0.4443], ["O", "2i", 0.284, 0.9026, 0.8408], ["O", "2i", 0.3016, 0.7226, 0.008], ["O", "2i", 0.3049, 0.3636, 0.1101], ["O", "2i", 0.3144, 0.8756, 0.4243], ["O", "2i", 0.3513, 0.4007, 0.345], ["O", "2i", 0.3607, 0.6348, 0.7879], ["O", "2i", 0.4005, 0.1544, 0.2497], ["O", "2i", 0.4516, 0.096, 0.7425], ["O", "2i", 0.4653, 0.6584, 0.3116]]}}, "values": {"volume_Å3_per_atom": 11.34, "density_g_per_cm3": 2.27, "formation_energy_eV_per_atom": -2.38, "band_gap_eV": 4.72, "least_direct_gap_eV": 4.77, "magnetic_order": "none"}, "measured": ["Measured at 298 K: a = 6.549 Å, b = 8.626 Å, c = 10.491 Å, α = 93.25°, β = 94.87° and γ = 90.84° (Nishiyasu and Kyono, Journal of Mineralogical and Petrological Sciences, 2023; COD 1570775). The relaxed volume is 0.1% larger. In the measured cell, the relaxed fractional coordinates put every atom within 0.06 Å of its measured place."], "notes_on_the_results": {"notes": ["Relaxed Na₂B₄O₇: space group P-1, 52 atoms in the primitive cell, 11.34 Å³ per atom, 2.27 g/cm³", "Neighbours: Na1 has 6 O at 2.27 to 2.84 Å [1 more O at 3.33 Å]. Na2 has 6 O (5 at 2.28 to 2.43 and 1 at 2.73 Å). Na3 and Na4 have 7 O at 2.30 to 3.00 Å [more O from 3.31 Å]. B1, B2, B3, B5 and B8 have 3 O at 1.31 to 1.46 Å. B4, B6 and B7 have 4 O at 1.44 to 1.50 Å. O1 has 1 B at 1.31 Å and 3 Na (1 at 2.27, 1 at 2.30 and 1 at 2.38 Å). O2, O5, O11 and O12 have 2 B at 1.36 to 1.50 Å (117 to 124° apart) and 2 Na at 2.28 to 2.65 Å. O3, O4, O6 and O7 have 2 B at 1.36 to 1.49 Å (118 to 130° apart) and 1 Na at 2.34 to 2.43 Å. O8 and O14 have 2 B at 1.36 to 1.50 Å (115 to 125° apart) and 2 Na (1 at 2.37 to 2.47 and 1 at 2.82 to 3.00 Å). O9 has 2 B at 1.41 and 1.49 Å (113° apart) and 3 Na (2 at 2.49 and 1 at 2.84 Å). O10 and O13 have 2 B at 1.36 to 1.50 Å (123 to 129° apart) and 2 Na at 2.56 to 2.89 Å. The shortest Na–B distance is 2.68 Å and Na–Na 2.98 Å.", "Formation energy: −2.380 eV per atom, from bcc Na (space group Im-3m), α-rhombohedral B (space group R-3m) and O₂ molecules.", "Magnetism: no moments survive from a start with parallel spins.", "Band gap (PBE+D3): 4.72 eV, indirect, from the zone-boundary point k = (0, 0.5, −0.5) to Γ. The least direct gap is 4.77 eV, at Γ. Here k is in the reciprocal axes of the conventional cell."]}, "run_times": {"this_calculation": ["The learned potential PET-MAD, first guess at the structure, which DFT may not use (52 atoms): 20 s on 4 vCPUs (Intel Xeon).", "PBE+D3 single point, 2 runs (52 atoms): 9 s (18 k-points, spin-polarised) and 28 s (72 k-points) on 16 vCPUs.", "PBE+D3 relaxation (52 atoms, 18 k-points, 7 steps): 10 s on 16 vCPUs (AMD EPYC).", "PBE+D3 single point with band energies, 2 runs (52 atoms, 18 k-points): 14 s (bands at 29 k-points) and 15 s (bands at 72 k-points) on 16 vCPUs.", "s-dftd3, D3 dispersion energies at several volumes (52 atoms): 2 s on 4 vCPUs (AMD EPYC).", "Together these used 22 vCPU-minutes."]}}